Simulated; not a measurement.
{"film": "amorphous Ga–Zn oxide (Ga:Zn = 5:1)", "defect": "one added O", "series": "Added O atoms in amorphous Ga–Zn oxide (Ga:Zn = 5:1), from site to site", "method": "Plane-wave PAW DFT in our DFT code, at the one k-point (¼, ¼, ¼) and at the film's own fixed lattice. r²SCAN found the structures, with the middle of a smooth cutoff at 330 eV in the searches and then at 540 eV. HSE06, DD-PBE0 and HISS are single points at those structures, at 510 eV. DD-PBE0 has 1/ε∞ = 0.309 of exact exchange, by the film's calculated ε∞, and HISS is a double range-separated hybrid. An even number of electrons was relaxed without spin, and then tested for a lower magnetic state in r²SCAN, but in the hybrids only at a peroxide's saddles with a narrow gap. \"HSE06, relaxed\" is no single point, but has each structure converged again in HSE06. At each charge DFT relaxed starting structures about the site. Where a first round of those gave a form of the wanted sort, with an even number of electrons, a learned potential proposed more. The lowest form of that sort was taken, which needn't be the lowest in the cell. Where hops were searched, it then settled, step by step, into any lower minimum that it reaches with its charge kept, either over less than 0.2 eV or, if that minimum is no hop away, by a way no higher than its lowest hop. The film wasn't annealed about it. At −2 the added O is an oxide ion like the rest, and is taken to be the one that is left over when all O are matched to the perfect film's sites by the least movement. At 0 two O are bonded, as a peroxide. The first starts lay within about 3.5 Å of the chosen O, and were followed wherever they relaxed to. The charge −1, which has one hole within 4.2 Å of the added O, was searched from their forms. A single hole counts as trapped if two atoms have at least 0.45 of its spin in r²SCAN, by Hirshfeld's moments. r²SCAN tends to spread a hole, and to distort the film too little about it. It may find none where a hybrid would, and the hybrids' single points may bind one too weakly. That, or a missed form, would make the correlation energy U too low. So a hole was also relaxed in HSE06 directly, with the metals pushed back from one O near the defect, and the spin set there. It began from r²SCAN's lowest minimum, or from the form with no hole, and r²SCAN's starts may include its result. In \"HSE06, relaxed\", levels and comparisons between sites take the lower of the two forms, unless that hole went over 4.2 Å away. Where it's over 0.1 eV the lower, those comparisons leave out the other methods' values that involve this charge, as a film's means always do. They leave out those values in every method where HSE06's hole didn't stay at the defect, and r²SCAN's lies over 0.2 eV above one that spread or went elsewhere. A formation energy has the Fermi level at the same method's conduction edge, counts O from ½O₂ at rest, and has Kumagai and Oba's correction for a charge's images. A level (q/q′) is the Fermi level at which those charges' lowest forms tie. Unless they say otherwise, levels are counted from the same method's conduction edge in the perfect cell, with its atoms at rest, so a positive one is in the band. The valence edge is that cell's highest filled level, and a level under it means that the holes would rather be in the band. Two charges' forms may lie at different places, and what is calculated from both then includes the energy of that move. The edges are from a 2×2×2 mesh through Γ. Electrons that spread over more than a quarter of the atoms are the band's, and give no value. Atoms' charges and spins, lengths and harmonic wavenumbers are r²SCAN's, the last with all but the defect's own atoms held. A free energy adds the ideal gases, those atoms' modes and an O₂'s spin states, less the chosen O's three modes for each O of the film that those atoms include or replace, and no other change in the film's vibrations or edges. To see whether the glass itself had relaxed, each of r²SCAN's forms was undone and relaxed, which can miss a gain. A form one hop away wasn't, and may include one. It's the end of a hop that was recorded, and others may end lower. In, Ga and Zn count as bonded to O, F or N within 2.65, 2.35 and 2.5 Å, and to Cl within 0.35 more. Two anions are bonded within 2.1 Å, or 2.3 with Cl. A metal's count of O leaves out an added O₂. Its bond to O is broken or made if it passes that length by 0.15 Å on both sides. Coordinates are in Å from the middle of the defect's anions, or from the O that has most of a lone hole, as are a form's distances to the chosen site and to other forms. The film's change leaves out any atom that is added or taken out, with its bonds.", "film's_making": "The film is modelled by 8 cubic, periodic and stoichiometric cells of 174 atoms, with no surface and no hydrogen of their own. A learned potential cooled each from a melt, at 10 K/ps from 1,900 to 700 K, at no pressure. r²SCAN relaxed the cells to zero pressure, though a cube keeps a shear stress of about 1 GPa, and aged them: it put a vacancy (neutral, and +2) or a proton at each O, or a hydride beside each metal atom, relaxed, undid that and relaxed again, and kept any form that was over 0.04 eV lower with no O–O or metal–metal bond. A wider search can still find lower ones. A sputtered or ALD film isn't made so, and its structure may differ.", "known_errors": "At 30 sites of ten such defects in three compositions, r²SCAN's search was repeated with up to twice the starts and other random shakes. Of their 55 forms, 51 kept their energy within 0.05 eV. The other four differed by 0.3 to 0.5 eV (20 to 35% of r²SCAN's mean gap), two each way, so a search can miss a lower form. In cells four times as large, relaxed again in r²SCAN at the lower cutoff and with no new search, 55 formation energies moved by 0.13 eV, and 39 levels by 0.12 (root mean squares; both about 9% of that gap). Those of charged added O, of two holes and of two trapped electrons moved by up to 0.5. At the same structures, 16 r²SCAN levels differed in VASP by 0.04 eV, and 47 formation energies by 0.08 (root mean squares; 3 and 6% of that gap). From each method's conduction edge, 27 two-electron levels of added O, and of N, F or Cl in an O's place, lay on average 0.60 eV higher in r²SCAN than in the RPA with G₀W₀'s edge, and 0.42 higher in HSE06 (20 and 14% of G₀W₀'s gap). DD-PBE0's and HISS's differed from the RPA's by 2 and 4% of it (root mean squares).", "lab_check": "No energy or level of this defect in an amorphous film was compared with a measurement, so those and their trends with composition are unchecked. We found no sound measured energy of a peroxide of In, Ga or Zn. In crystals, the enthalpies of making Li₂O₂, SrO₂ and BaO₂ from their metals' oxides and O₂ were compared with measured ones, at 298 K and with r²SCAN's harmonic modes. HSE06's were too high by 0.29 eV for each added O (a root mean square; 49% of their size), which misses our bar of 0.2 eV, DD-PBE0's by 49%, HISS's by 41% and r²SCAN's by 27%. HSE06's changes between metals were off by 17% of the measured changes, within our bar of 50%. HSE06's gap of amorphous InGaZnO₄ is 21% under measured ones, and DD-PBE0's and HISS's are 8 to 9% over.", "cell": {"atoms": "Ga60 Zn12 O102", "side_Å": 12.86, "film's_density_g/cm³": 5.2}, "site": "cell 7, site 93, an O that was chosen at random, apart from its cell's others", "cell's_gap_eV": {"r²SCAN": 2.26, "HSE06": 3.5, "DD-PBE0": 4.81, "HISS": 4.45, "HSE06, relaxed": 3.53}, "calculated_static_permittivity_in_the_correction": 11.0, "charges": [{"charge": "0", "starting_structures": "48", "it_is": "a peroxide ion", "bonds": ["O–O at 1.465 Å"], "its_anions": [{"atom": "O", "its_metals_(and_how_many_O_each_has)": "Zn at 2.05 Å (5 O), Ga at 2.11 Å (6 O), Ga at 2.34 Å (5 O)", "Bader_charge_e": -0.73}, {"atom": "O", "its_metals_(and_how_many_O_each_has)": "Ga at 1.83 Å (4 O)", "Bader_charge_e": -0.69}], "from_the_chosen_site_Å": 2.95, "film's_change": {"furthest_move": "O by 0.58 Å", "move_over_0.5_Å": "1 O", "bonds_broken": "1 Ga–O", "bonds_made": "1 Zn–O"}, "atoms_within_3.5_Å_xyz": "O 0.56 0.42 0.20; O -0.56 -0.42 -0.20; Ga -0.41 -1.34 -1.78; Zn 0.24 2.24 -0.70; Ga -0.08 1.13 2.09; Ga 2.29 -0.55 1.45; O -1.93 1.02 1.71; O 1.36 -2.16 1.12; Ga -0.22 -2.22 2.12; O -0.21 -0.66 3.01; O 1.80 0.93 2.37; O -0.31 -0.05 -3.12; O 0.15 2.87 1.37; O -1.91 -2.18 1.37; O -1.60 2.84 -0.72; O 0.71 -2.79 -1.73; O -2.14 -2.01 -1.77; Ga -2.74 -0.61 2.00; O 1.34 2.25 -2.28", "its_own_atoms'_wavenumbers_cm⁻¹": [943, 555, 391, 347, 229, 178], "highest_filled_Kohn–Sham_level,_where_it's_over_the_valence_edge_and_lies_at_the_defect,_from_the_conduction_edge_eV": {"r²SCAN": -1.92, "HSE06": -3.16, "DD-PBE0": -4.49, "HISS": -4.22, "HSE06, relaxed": -2.99}, "formation_energy_eV": {"r²SCAN": 0.94, "HSE06": 1.14, "DD-PBE0": 1.15, "HISS": 1.18, "HSE06, relaxed": 1.13}, "to_add_for_a_free_energy_eV": {"against": "0.2 bar of O₂"}}, {"charge": "−1", "starting_structures": "8", "its_anions": [{"atom": "O", "its_metals_(and_how_many_O_each_has)": "Ga at 1.90 Å (5 O), Ga at 1.97 Å (5 O), Ga at 1.98 Å (5 O)", "Bader_charge_e": -1.09, "spin": 0.4}], "atoms_with_at_least_0.1_of_the_hole's_spin": [{"atom": "O", "its_metals_(and_how_many_O_each_has)": "Ga at 1.88 Å (5 O), Ga at 1.91 Å (5 O), Ga at 2.26 Å (5 O)", "Bader_charge_e": -1.01, "spin": 0.5, "is_the_defect's_own_atom": false}, {"atom": "O", "its_metals_(and_how_many_O_each_has)": "Ga at 1.90 Å (5 O), Ga at 1.97 Å (5 O), Ga at 1.98 Å (5 O)", "Bader_charge_e": -1.09, "spin": 0.4, "from_the_first_Å": 2.24, "is_the_defect's_own_atom": true}], "from_the_chosen_site_Å": 3.75, "film's_change": {"furthest_move": "O by 0.64 Å", "move_over_0.5_Å": "1 O and 1 Ga", "bonds_broken": "1 Ga–O"}, "atoms_within_3.5_Å_xyz": "O 0.00 0.00 0.00; Ga -1.46 -1.03 0.65; Ga 0.28 1.48 -1.26; Ga 1.22 0.63 1.42; O -0.48 0.33 2.17; O 1.50 2.06 0.23; O -1.47 -1.94 -1.00; O 1.53 -1.85 -1.21; O -1.04 0.92 -2.58; O -2.74 0.27 1.05; O -1.08 2.68 -0.75; O 2.39 -0.81 1.63; O 1.68 0.90 -2.38; Ga -1.82 -0.80 -2.56; Ga 2.52 -2.13 0.30; Ga -1.89 1.61 2.24; O -1.37 -2.46 1.84; Ga -0.03 -2.91 -1.84", "formation_energy_eV": {"r²SCAN": -0.4, "HSE06": -0.19, "DD-PBE0": -0.7, "HISS": -0.45, "HSE06, relaxed": -0.24}, "of_which_the_images'_correction_in_r²SCAN_eV": 0.13, "the_hole_as_it_relaxed_in_HSE06_directly,_with_that_method's_lengths_and_spins": {"its_anions": [{"atom": "O", "its_metals_(and_how_many_O_each_has)": "Ga at 1.89 Å (5 O), Ga at 1.96 Å (5 O), Ga at 1.98 Å (5 O)", "spin": 0.37}], "atoms_with_at_least_0.1_of_the_hole's_spin": [{"atom": "O", "its_metals_(and_how_many_O_each_has)": "Ga at 1.89 Å (5 O), Ga at 1.91 Å (5 O), Ga at 2.29 Å (5 O)", "spin": 0.57, "is_the_defect's_own_atom": false}, {"atom": "O", "its_metals_(and_how_many_O_each_has)": "Ga at 1.89 Å (5 O), Ga at 1.96 Å (5 O), Ga at 1.98 Å (5 O)", "spin": 0.37, "from_the_first_Å": 2.2, "is_the_defect's_own_atom": true}], "from_the_chosen_site_Å": 3.73, "from_the_other_charges'_forms_Å": {"0": 5.3, "−2": 0.2}, "film's_change": {"furthest_move": "O by 0.66 Å", "move_over_0.5_Å": "1 O and 1 Ga", "bonds_broken": "1 Ga–O"}, "formation_energy_eV": {"HSE06, relaxed": -0.24}}}, {"charge": "−2", "starting_structures": "39", "it_is": "an oxide ion", "its_anions": [{"atom": "O", "its_metals_(and_how_many_O_each_has)": "Ga at 1.86 Å (5 O), Ga at 1.88 Å (5 O), Ga at 1.93 Å (5 O)", "Bader_charge_e": -1.34}], "from_the_chosen_site_Å": 3.81, "film's_change": {"furthest_move": "O by 0.77 Å", "move_over_0.5_Å": "1 O and 1 Ga", "bonds_broken": "1 Ga–O"}, "atoms_within_3.5_Å_xyz": "O 0.00 0.00 0.00; Ga 0.18 1.47 -1.14; Ga -1.41 -0.89 0.87; Ga 0.96 0.64 1.54; O -0.65 0.26 2.42; O 1.34 2.13 0.38; O -1.57 -1.91 -0.81; O 1.50 -1.94 -1.15; O -1.15 0.95 -2.48; O 1.60 0.94 -2.27; O 2.23 -0.77 1.75; O -1.20 2.69 -0.66; O -2.86 0.31 1.17; Ga -1.91 -0.77 -2.36; Ga 2.40 -2.08 0.44; Ga -0.15 -2.87 -1.68; Ga 2.21 -0.77 -2.37; O -1.48 -2.45 1.96", "its_own_atoms'_wavenumbers_cm⁻¹": [676, 530, 354], "highest_filled_Kohn–Sham_level,_where_it's_over_the_valence_edge_and_lies_at_the_defect,_from_the_conduction_edge_eV": {"r²SCAN": -1.47, "HSE06": -2.62, "DD-PBE0": -3.93, "HISS": -3.63, "HSE06, relaxed": -2.65}, "formation_energy_eV": {"r²SCAN": -1.85, "HSE06": -2.07, "DD-PBE0": -3.16, "HISS": -2.88, "HSE06, relaxed": -2.14}, "of_which_the_images'_correction_in_r²SCAN_eV": 0.55, "to_add_for_a_free_energy_eV": {"against": "0.2 bar of O₂", "100 °C": 0.41}}], "between_the_charges'_forms_in_r²SCAN_Å": {"0 and −1": 5.3, "0 and −2": 5.3, "−1 and −2": 0.2}, "levels_from_the_conduction_edge_eV": {"(0/−2)": {"r²SCAN": -1.39, "HSE06": -1.61, "DD-PBE0": -2.15, "HISS": -2.03, "HSE06, relaxed": -1.63}, "(0/−1)": {"r²SCAN": -1.34, "HSE06": -1.33, "DD-PBE0": -1.85, "HISS": -1.63, "HSE06, relaxed": -1.37}, "(−1/−2)": {"r²SCAN": -1.45, "HSE06": -1.88, "DD-PBE0": -2.46, "HISS": -2.43, "HSE06, relaxed": -1.9}}, "those_levels_over_the_valence_edge_eV": {"(0/−2)": {"r²SCAN": 0.86, "HSE06": 1.89, "DD-PBE0": 2.66, "HISS": 2.42, "HSE06, relaxed": 1.9}, "(0/−1)": {"r²SCAN": 0.92, "HSE06": 2.17, "DD-PBE0": 2.96, "HISS": 2.81, "HSE06, relaxed": 2.16}, "(−1/−2)": {"r²SCAN": 0.81, "HSE06": 1.62, "DD-PBE0": 2.35, "HISS": 2.02, "HSE06, relaxed": 1.63}}, "correlation_energy_U,_the_second_electron's_level_less_the_first's_eV": {"r²SCAN": -0.11, "HSE06": -0.55, "DD-PBE0": -0.61, "HISS": -0.8, "HSE06, relaxed": -0.53}, "stablest_of_these_charges_at_the_conduction_edge,_before_any_hop": {"r²SCAN": "−2", "HSE06": "−2", "DD-PBE0": "−2", "HISS": "−2", "HSE06, relaxed": "−2"}, "those_methods_agree_on_it": true, "note_on_the_runs": "A run of rough relaxations has up to four, with the time of all and the steps of the longest.", "run_times": ["rough r²SCAN relaxations of a search, in our DFT code, 36 runs (174 to 175 atoms): 52 to 2,832 s each on 4 vCPUs (AMD EPYC, Intel Xeon).", "relaxations with a learned potential, and not DFT, 2 runs (175 atoms): 6 to 9 s each on one shared H100.", "r²SCAN relaxation and single point, in our DFT code, 4 runs (174 to 175 atoms): 319 to 843 s each on 8 vCPUs (Intel Xeon).", "single points in HSE06, DD-PBE0, HISS, with the search for lower states, in our DFT code, 4 runs (174 to 175 atoms): 37 to 112 s each on one H100.", "HSE06 relaxation and single point, in our DFT code, 5 runs (174 to 175 atoms): 21 to 51 s each on one H100.", "r²SCAN force constants by finite differences, in our DFT code, 3 runs (174 to 175 atoms): 237 to 675 s each on 8 vCPUs (AMD EPYC, Intel Xeon).", "the molecule O₂ in each method, in our DFT code (2 atoms): 44 s on one H200.", "single points in r²SCAN, HSE06, DD-PBE0, HISS, with the search for lower states, in our DFT code (174 atoms): 127 s on one H100.", "single points in HSE06, with the search for lower states, in our DFT code (174 atoms): 41 s on one H100."]}